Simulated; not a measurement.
{"formula": "Mg2ZrPt3", "space_group": "P4/mmm", "property": "plasma frequency and Fermi velocity", "method": {"name": "r²SCAN", "program": "The DFT code and BoltzTraP2 26.3.1", "known_error": "In our tests on 28 metals, its plasma frequencies missed the measured ones by 13% in the median and were mostly too high, most of all in the magnets Fe and FeSn, at 1.7 and 2.6 times the measured."}, "notes": ["BoltzTraP2 interpolated the bands from 4730 irreducible k-points. The sums over the Fermi surface are at 300 K, without spin–orbit coupling. The plasma frequency is Drude's, unscreened. All electrons are taken to have one mean free path λ, which isn't calculated. Correlations that make electrons heavier are left out.", "These are the figures of the magnetic order that is given, and can change much with that order."], "caution": "The crystal's structure or ground state is in some doubt; see the notes after the results.", "structure": {"cell": {"a": 3.049, "c": 10.578}, "sites": [["Mg", "2g", 0, 0, 0.3431], ["Zr", "1a", 0, 0, 0], ["Pt", "1d", 0.5, 0.5, 0.5], ["Pt", "2h", 0.5, 0.5, 0.1802]], "relaxed_in": "r²SCAN", "starting_structure": "a calculated one from the Alexandria database"}, "values": {"plasma_frequency_eV": 4.82, "rms_fermi_velocity_1e5_m_per_s": 6.49, "resistivity_times_mean_free_path_1e-16_ohm_m2": 14.9, "lowest_plasma_frequency_eV": 4.75, "highest_plasma_frequency_eV": 4.96, "resistivity_times_mean_free_path_along_best_axis_1e-16_ohm_m2": 13.8, "resistivity_times_mean_free_path_along_worst_axis_1e-16_ohm_m2": 17.7}, "ground_state": {"method": "r²SCAN", "program": "dft", "energy_above_hull_meV_per_atom": 57, "magnetic_order": "antiferromagnetic", "kind_of_order_is_decided_in_this_method": false}, "notes_on_the_results": {"notes": ["The plasma frequency is 4.75 eV in the ab plane and 4.96 along c, with a root mean square of 4.82. On their own k-mesh, these sums have 0.35 states per eV and atom at the Fermi level.", "The resistivity times λ is 13.8 × 10⁻¹⁶ Ω m² in the ab plane and 17.7 along c, with a harmonic mean of 14.9.", "The remaining notes are on the crystal's structure and ground state.", "The magnetic order is undecided, since the lowest states are too close to rank with confidence. DFT often gives a metal weak moments that the real one lacks, so this one's may not be real."]}, "run_times": {"this_property": ["r²SCAN single point with band energies, 25 runs (12 atoms, 512 k-points, spin-polarised): from 20 s (bands at 63 k-points) to 52 s (bands at 430 k-points) on 16 vCPUs, summing to 14 min.", "BoltzTraP2, band interpolation and Boltzmann transport, 5 runs (12 atoms): from 16 s (26 bands, 63 irreducible k-points) to 45 s (28 bands, 1,705 irreducible k-points) on 4 vCPUs (AMD EPYC), summing to 2.2 min.", "BoltzTraP2, band interpolation and Boltzmann transport (12 atoms, 28 bands, 4,730 irreducible k-points): 2.9 min on 32 vCPUs (AMD EPYC).", "Together these used 5.4 vCPU-hours."]}}